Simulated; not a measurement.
{"formula": "C9H19BN4O5", "space_group": "Cc", "property": "electric field gradients and quadrupole couplings", "method": {"name": "r²SCAN+rVV10", "program": "dft", "known_error": "In our tests on 74 crystals, 83 quadrupole couplings of various elements lay typically 10% from the measured ones, and within 25% four times in five, though small ones can be far off."}, "notes": ["The gradients are for atoms at rest. Vzz is the tensor's principal value of largest size. A coupling is the size of eQVzz/h, for the isotope's tabulated quadrupole moment Q (Stone, IAEA, INDC(NDS)-0833, 2021). A site's number counts its element's sites in the structure's order.", "Our tests had no ²H, and no ¹⁴N in a molecule. Where water or a CH₃, NH₃ or NH₄ group turns, a measured coupling is an average, and can be far smaller.", "The remaining notes are on the crystal's structure and ground state.", "In a crystal of molecules, the gap in r²SCAN+rVV10 was typically 35 to 45% narrower than by G₀W₀ in our tests."], "caution": "Some of these results are doubtful; see the notes after them.", "structure": {"cell": {"a": 8.326, "b": 14.86, "c": 9.477, "beta": 97.36}, "sites": [["C", "4a", 0, 0.0568, 0], ["C", "4a", 0.0441, 0.3482, 0.5963], ["C", "4a", 0.0574, 0.3756, 0.4434], ["C", "4a", 0.2082, 0.2164, 0.5699], ["C", "4a", 0.2223, 0.2436, 0.4169], ["C", "4a", 0.2428, 0.1594, 0.3309], ["C", "4a", 0.3361, 0.3562, 0.6534], ["C", "4a", 0.3514, 0.3843, 0.5011], ["C", "4a", 0.4064, 0.0729, 0.8851], ["H", "4a", 0.0119, 0.0362, 0.8918], ["H", "4a", 0.0346, 0.4078, 0.662], ["H", "4a", 0.0647, 0.2417, 0.9344], ["H", "4a", 0.1071, 0.0951, 0.0417], ["H", "4a", 0.1009, 0.1748, 0.5742], ["H", "4a", 0.1503, 0.1101, 0.3485], ["H", "4a", 0.2063, 0.3123, 0.9757], ["H", "4a", 0.1818, 0.2792, 0.7672], ["H", "4a", 0.2164, 0.4598, 0.0347], ["H", "4a", 0.2326, 0.1759, 0.2185], ["H", "4a", 0.3181, 0.1814, 0.6156], ["H", "4a", 0.3025, 0.1178, 0.88], ["H", "4a", 0.3222, 0.4153, 0.7194], ["H", "4a", 0.3621, 0.1307, 0.3648], ["H", "4a", 0.3896, 0.0166, 0.9558], ["H", "4a", 0.4178, 0.0467, 0.7797], ["H", "4a", 0.4411, 0.3166, 0.6965], ["H", "4a", 0.4398, 0.1958, 0.0991], ["H", "4a", 0.489, 0.5027, 0.5654], ["B", "4a", 0.2336, 0.378, 0.2132], ["O", "4a", 0.0885, 0.3197, 0.2163], ["O", "4a", 0.177, 0.2572, 0.9181], ["O", "4a", 0.2164, 0.46, 0.3001], ["O", "4a", 0.2518, 0.3996, 0.0708], ["O", "4a", 0.3804, 0.327, 0.273], ["N", "4a", 0.0733, 0.2927, 0.3602], ["N", "4a", 0.1912, 0.2982, 0.656], ["N", "4a", 0.2024, 0.4346, 0.4448], ["N", "4a", 0.3682, 0.3014, 0.4175]], "relaxed_in": "r²SCAN+rVV10", "starting_structure": "a measured one from the Crystallography Open Database"}, "values": {"sites": {"C1": {"Vzz_1e21_V_per_m2": 1.19, "asymmetry": 0.2}, "C2": {"Vzz_1e21_V_per_m2": 3.3, "asymmetry": 0.42}, "C3": {"Vzz_1e21_V_per_m2": -2.12, "asymmetry": 0.88}, "C4": {"Vzz_1e21_V_per_m2": 3.38, "asymmetry": 0.47}, "C5": {"Vzz_1e21_V_per_m2": -2.03, "asymmetry": 0.89}, "C6": {"Vzz_1e21_V_per_m2": 0.97, "asymmetry": 0.5}, "C7": {"Vzz_1e21_V_per_m2": 3.56, "asymmetry": 0.49}, "C8": {"Vzz_1e21_V_per_m2": -2.15, "asymmetry": 0.86}, "C9": {"Vzz_1e21_V_per_m2": 1.14, "asymmetry": 0.56}, "H1": {"Vzz_1e21_V_per_m2": 2.86, "asymmetry": 0.03, "isotope": "2H", "quadrupole_coupling_size_MHz": 0.198, "highest_NQR_line_MHz": 0.15}, "H2": {"Vzz_1e21_V_per_m2": 2.63, "asymmetry": 0.07, "isotope": "2H", "quadrupole_coupling_size_MHz": 0.182, "highest_NQR_line_MHz": 0.14}, "H3": {"Vzz_1e21_V_per_m2": 2.91, "asymmetry": 0.1, "isotope": "2H", "quadrupole_coupling_size_MHz": 0.201, "highest_NQR_line_MHz": 0.156}, "H4": {"Vzz_1e21_V_per_m2": 2.83, "asymmetry": 0.04, "isotope": "2H", "quadrupole_coupling_size_MHz": 0.196, "highest_NQR_line_MHz": 0.149}, "H5": {"Vzz_1e21_V_per_m2": 2.63, "asymmetry": 0.07, "isotope": "2H", "quadrupole_coupling_size_MHz": 0.181, "highest_NQR_line_MHz": 0.139}, "H6": {"Vzz_1e21_V_per_m2": 2.8, "asymmetry": 0.03, "isotope": "2H", "quadrupole_coupling_size_MHz": 0.194, "highest_NQR_line_MHz": 0.147}, "H7": {"Vzz_1e21_V_per_m2": 2.73, "asymmetry": 0.1, "isotope": "2H", "quadrupole_coupling_size_MHz": 0.189, "highest_NQR_line_MHz": 0.146}, "H8": {"Vzz_1e21_V_per_m2": 0.95, "asymmetry": 0.05, "isotope": "2H", "quadrupole_coupling_size_MHz": 0.066, "highest_NQR_line_MHz": 0.05}, "H9": {"Vzz_1e21_V_per_m2": 3.05, "asymmetry": 0.09, "isotope": "2H", "quadrupole_coupling_size_MHz": 0.211, "highest_NQR_line_MHz": 0.163}, "H10": {"Vzz_1e21_V_per_m2": 2.84, "asymmetry": 0.01, "isotope": "2H", "quadrupole_coupling_size_MHz": 0.196, "highest_NQR_line_MHz": 0.147}, "H11": {"Vzz_1e21_V_per_m2": 2.53, "asymmetry": 0.08, "isotope": "2H", "quadrupole_coupling_size_MHz": 0.175, "highest_NQR_line_MHz": 0.134}, "H12": {"Vzz_1e21_V_per_m2": 2.72, "asymmetry": 0.01, "isotope": "2H", "quadrupole_coupling_size_MHz": 0.188, "highest_NQR_line_MHz": 0.142}, "H13": {"Vzz_1e21_V_per_m2": 2.49, "asymmetry": 0.08, "isotope": "2H", "quadrupole_coupling_size_MHz": 0.172, "highest_NQR_line_MHz": 0.132}, "H14": {"Vzz_1e21_V_per_m2": 2.8, "asymmetry": 0.03, "isotope": "2H", "quadrupole_coupling_size_MHz": 0.193, "highest_NQR_line_MHz": 0.146}, "H15": {"Vzz_1e21_V_per_m2": 2.81, "asymmetry": 0.04, "isotope": "2H", "quadrupole_coupling_size_MHz": 0.194, "highest_NQR_line_MHz": 0.148}, "H16": {"Vzz_1e21_V_per_m2": 2.87, "asymmetry": 0.02, "isotope": "2H", "quadrupole_coupling_size_MHz": 0.199, "highest_NQR_line_MHz": 0.15}, "H17": {"Vzz_1e21_V_per_m2": 2.62, "asymmetry": 0.08, "isotope": "2H", "quadrupole_coupling_size_MHz": 0.181, "highest_NQR_line_MHz": 0.14}, "H18": {"Vzz_1e21_V_per_m2": 2.62, "asymmetry": 0.06, "isotope": "2H", "quadrupole_coupling_size_MHz": 0.181, "highest_NQR_line_MHz": 0.139}, "H19": {"Vzz_1e21_V_per_m2": 2.75, "asymmetry": 0.05, "isotope": "2H", "quadrupole_coupling_size_MHz": 0.19, "highest_NQR_line_MHz": 0.145}, "B": {"Vzz_1e21_V_per_m2": -0.37, "asymmetry": 0.38, "Vzz_axis": "towards a neighbouring O", "isotope": "11B", "quadrupole_coupling_size_MHz": 0.368, "highest_NQR_line_MHz": 0.188}, "O1": {"Vzz_1e21_V_per_m2": 24.1, "asymmetry": 0.5, "isotope": "17O", "quadrupole_coupling_size_MHz": 14.9, "highest_NQR_line_MHz": 4.28}, "O2": {"Vzz_1e21_V_per_m2": -10.4, "asymmetry": 0.9, "isotope": "17O", "quadrupole_coupling_size_MHz": 6.42, "highest_NQR_line_MHz": 1.73}, "O3": {"Vzz_1e21_V_per_m2": 24.4, "asymmetry": 0.52, "isotope": "17O", "quadrupole_coupling_size_MHz": 15.1, "highest_NQR_line_MHz": 4.33}, "O4": {"Vzz_1e21_V_per_m2": 11.1, "asymmetry": 0.81, "isotope": "17O", "quadrupole_coupling_size_MHz": 6.88, "highest_NQR_line_MHz": 1.88}, "O5": {"Vzz_1e21_V_per_m2": 24.5, "asymmetry": 0.51, "isotope": "17O", "quadrupole_coupling_size_MHz": 15.1, "highest_NQR_line_MHz": 4.34}, "N1": {"Vzz_1e21_V_per_m2": -13.3, "asymmetry": 0.62, "isotope": "14N", "quadrupole_coupling_size_MHz": 6.57, "highest_NQR_line_MHz": 5.95}, "N2": {"Vzz_1e21_V_per_m2": -4.37, "asymmetry": 0.03, "isotope": "14N", "quadrupole_coupling_size_MHz": 2.16, "highest_NQR_line_MHz": 1.63}, "N3": {"Vzz_1e21_V_per_m2": -12.3, "asymmetry": 0.71, "isotope": "14N", "quadrupole_coupling_size_MHz": 6.08, "highest_NQR_line_MHz": 5.64}, "N4": {"Vzz_1e21_V_per_m2": -12.3, "asymmetry": 0.68, "isotope": "14N", "quadrupole_coupling_size_MHz": 6.07, "highest_NQR_line_MHz": 5.59}}}, "ground_state": {"method": "r²SCAN+rVV10", "program": "dft", "energy_above_hull_meV_per_atom": 266, "magnetic_order": "none"}, "notes_on_the_results": {"notes": ["By Löwdin's projections, B's p orbital along the axis of Vzz holds 0.58 electrons, and the two across it 0.58 each on average. These counts move charge from anions to cations, so they compare only between sites with like neighbours, and to about 0.03 electron. In our tests an imbalance of under 0.2 electron followed the gradient poorly.", "Where the asymmetry is near 1, Vzz's sign and axis say little."]}, "run_times": {"this_property": ["r²SCAN+rVV10 single point with electric field gradients (76 atoms, 81 k-points): 59 s on 16 vCPUs (Intel Xeon).", "r²SCAN+rVV10 single point (76 atoms, 81 k-points): 35 s on 16 vCPUs (AMD EPYC).", "Together these used 25 vCPU-minutes."]}}